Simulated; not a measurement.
{"molecule": "Ga(NEtMe)3", "what": "The cross section and rate for the ionisation of tris(ethylmethylamido)gallium by electrons, with its polarisability, in the gas", "formula": "C9H24GaN3", "ligands": {"NEtMe": "ethylmethylamido"}, "about": "Each species is calculated as one molecule in vacuum, in its lowest form found. Molecules are chosen to fill series, and some have never been made.", "series": ["The ions of M(NEtMe)3, in the gas", "The ions of GaX3, in the gas", "The ions of GaH₃₋ₙ(NEtMe)ₙ, in the gas", "The ions of GaMe₃₋ₙ(NEtMe)ₙ, in the gas", "The ions of GaCl₃₋ₙ(NEtMe)ₙ, in the gas"], "method": {"structure": "The lowest form found of the neutral, a singlet, from starts that the learned potential OrbMol-v2 proposed. It was relaxed in ωB97X-D3(BJ), in PySCF.", "cross_section": "The binary-encounter-Bethe (BEB) model of Kim and Rudd (Phys. Rev. A 50, 3954), a formula with no fitted constant, on the binding and kinetic energies of Hartree–Fock orbitals from PySCF 2.15.1. Those are in def2-TZVP. The level with the largest share (93%) of the orbital that ωB97X-D3(BJ)'s ion lacks is moved to ωB97M-V's vertical ionisation energy, as is any that lies above that, and the others keep Hartree–Fock's energies, which are often too deep. The rates depend strongly on those levels, so they're rougher than the peak. It's the total over all the ions that a collision gives, but leaves out excitation followed by autoionisation. Orbitals of like energies are listed together. Atoms beyond Ne have that basis uncontracted, and SBKJC core potentials, after Huo and Kim (Chem. Phys. Lett. 319, 576). Ionisation from those cores is left out.", "on_G₀W₀'s_levels": "The same sum, on ωB97X-D3(BJ)'s orbitals in that basis, with their binding energies from PySCF's G₀W₀ (density-fitted, by analytic continuation), and with no level moved. Each estimates a band of the photoelectron spectrum, without spin–orbit coupling, though beyond about 20 eV a real band often breaks up into satellites. Levels that DFT puts deeper than 40 eV only keep DFT's energies, and are marked so. A level's make-up is Löwdin's, in the free atoms' orbitals.", "dipole_and_polarisability": "ωB97M-V without its VV10 term, in PySCF, with all electrons in x2c-TZVPPall and diffuse functions. The polarisability is the electronic part alone, from the dipole in small static fields."}, "checks_against_measurements": ["On 13 measured peak cross sections of main-group molecules (etchants, CO2 and halides of Si, Ga, Ge and Sn), BEB on Hartree–Fock's levels is off by a mean of 1.54 Å² (20.6%), and it misses the limits that were set beforehand (20% in values, 50% in their differences, and 85% of those with the right sign). Its mean signed error is -9.8%, and its largest is 3.71 Å². Its differences between related molecules are 38% off, and 10 of the 11 that are clearly not zero have the right sign. On those 13, BEB on G₀W₀'s levels is off by 22.7%, and misses the limits too. On 7 more (alcohols, oxides of nitrogen and C2H2), which are too few to judge, the two are off by 12.5% and 20.6%, or 16.1% and 19.5% with a rough value for SiMe4.", "The rates, and the cross sections away from the peak, aren't checked.", "On 240 measured photoelectron bands up to 20 eV, of 50 small closed-shell molecules with no metal (matched in order), G₀W₀ is off by a mean of 0.24 eV (1.6%) and at most 1.0 eV, which passes the limit of 3% that was set beforehand. On 58 measured first bands of closed shells, many with heavy atoms, G₀W₀ is off by a mean of 0.15 eV (1.3%) and at most 0.5 eV, which passes the limit of 3% that was set beforehand. Radicals' aren't checked.", "On 16 measured polarisabilities (of hydrides, halides, three metallocenes and OsO4), ωB97M-V is off by a mean of 0.31 Å³ (3.6%), which passes the limit of 6% that was set beforehand, as do its trends. It had no case like this one, so this counts as unchecked."], "vertical_ionisation_energy_eV": {"ωB97M-V": 7.58, "PBE0-D3(BJ)": 7.1, "r²SCAN-D4": 6.79, "B2GP-PLYP-D3(BJ)": 7.54}, "Hartree–Fock_orbitals_[binding_eV,kinetic_eV,electrons]": [[8.8, 45.9, 2, "moved to the ionisation energy"], [9.0, 44.9, 2], [9.6, 39.4, 2], [11.9, 44.2, 4], [12.9, 32.6, 4], [13.3, 33.3, 4], [13.6, 32.4, 4], [13.8, 31.4, 2], [14.2, 31.0, 2], [14.5, 28.5, 4], [14.7, 32.9, 2], [15.3, 29.2, 4], [15.8, 30.8, 4], [16.1, 31.5, 2], [16.6, 30.7, 4], [16.7, 28.3, 2], [17.3, 26.9, 4], [18.2, 28.2, 2], [21.3, 40.0, 4], [21.9, 37.3, 2], [24.1, 38.9, 6], [27.1, 39.1, 6], [30.8, 246.3, 4], [31.0, 275.4, 2], [31.3, 350.2, 4], [32.4, 140.8, 4], [32.6, 115.7, 2], [122.4, 166.7, 6], [178.3, 88.5, 2], [305.6, 436.0, 18], [422.4, 601.9, 6]], "BEB_cross_section_Å²": {"8 eV": 0.0818, "10 eV": 0.676, "12 eV": 1.61, "15 eV": 4.1, "20 eV": 11.0, "30 eV": 21.8, "50 eV": 31.1, "70 eV": 33.3, "100 eV": 32.7, "200 eV": 26.3, "500 eV": 15.7, "1000 eV": 9.65}, "its_peak": {"eV": 77, "Å²": 33.4}, "BEB_rate_coefficient_for_Maxwellian_electrons_m³_per_s": {"kT = 2 eV": {"value": 9.9e-16, "with_the_methods'_highest_and_lowest_ionisation_energies": [9.9e-16, 1.3e-15]}, "kT = 3 eV": {"value": 6.7e-15, "with_the_methods'_highest_and_lowest_ionisation_energies": [6.7e-15, 7.9e-15]}, "kT = 5 eV": {"value": 4.2e-14, "with_the_methods'_highest_and_lowest_ionisation_energies": [4.2e-14, 4.5e-14]}, "kT = 10 eV": {"value": 2.2e-13, "with_the_methods'_highest_and_lowest_ionisation_energies": [2.2e-13, 2.3e-13]}}, "on_G₀W₀'s_levels": {"G₀W₀_levels_[binding_eV,kinetic_eV,electrons,make-up]": [[7.8, 47.9, 4, "75% N 2p"], [8.6, 39.8, 2, "60% N 2p"], [10.9, 47.1, 4, "40% N 2p, 26% C 2p"], [12.2, 33.1, 4, "50% C 2p, 40% H 1s"], [12.4, 34.0, 4, "58% C 2p, 32% H 1s"], [12.8, 32.6, 6, "56% C 2p, 31% H 1s"], [13.3, 32.2, 2, "51% C 2p, 35% H 1s"], [13.6, 29.4, 4, "61% C 2p, 35% H 1s"], [13.7, 33.9, 2, "57% C 2p, 25% H 1s"], [14.2, 29.6, 4, "54% C 2p, 29% H 1s"], [14.6, 31.8, 4, "56% C 2p, 22% H 1s"], [14.9, 33.2, 2, "55% C 2p, 21% H 1s"], [15.4, 29.6, 2, "58% C 2p, 25% H 1s"], [15.4, 32.1, 4, "55% C 2p, 20% N 2p"], [15.9, 27.6, 4, "52% C 2p, 22% H 1s"], [16.7, 29.8, 2, "43% C 2p, 24% N 2p"], [19.0, 43.9, 4, "31% H 1s, 27% C 2p"], [19.5, 40.5, 2, "26% H 1s, 22% C 2s"], [21.4, 43.1, 6, "38% C 2s, 31% H 1s"], [23.7, 59.3, 6, "49% C 2s, 25% H 1s"], [25.2, 317.3, 8, "89% Ga 3d"], [25.3, 350.2, 2, "99% Ga 3d"], [27.3, 57.5, 6, "41% N 2s, 26% C 2s"], [104.5, 165.5, 6, "100% Ga 3p", "DFT's"], [155.4, 87.8, 2, "99% Ga 3s", "DFT's"], [279.7, 435.5, 18, "99% C 1s", "DFT's"], [391.4, 601.4, 6, "100% N 1s", "DFT's"]], "BEB_cross_section_Å²": {"8 eV": 0.0542, "10 eV": 1.02, "12 eV": 2.22, "15 eV": 5.81, "20 eV": 14.1, "30 eV": 26.1, "50 eV": 35.9, "70 eV": 38.0, "100 eV": 37.0, "200 eV": 29.5, "500 eV": 17.5, "1000 eV": 10.7}, "its_peak": {"eV": 74, "Å²": 38.0}, "BEB_rate_coefficient_for_Maxwellian_electrons_m³_per_s": {"kT = 2 eV": 1.4e-15, "kT = 3 eV": 9.1e-15, "kT = 5 eV": 5.3e-14, "kT = 10 eV": 2.7e-13}, "agreement": "Its first level, at 7.77 eV, is 3% above ωB97M-V's vertical ionisation energy. Its peak is 14% above that on Hartree–Fock's levels, and its rate at kT = 3 eV is 35% above theirs."}, "in_ωB97M-V": {"dipole_moment_D": 0.27, "mean_polarisability_Å³": 25.1}, "atoms_in_ωB97X-D3(BJ)_Å": "Ga 0.000 0.000 0.000; C -0.242 -2.846 -2.741; C -0.994 -2.224 -1.563; N -0.821 -0.789 -1.427; C -1.455 0.001 -2.462; H -0.394 -3.938 -2.768; H 0.839 -2.649 -2.662; H -0.588 -2.440 -3.704; H -0.666 -2.707 -0.629; H -2.074 -2.459 -1.663; H -1.356 1.074 -2.239; H -2.538 -0.226 -2.546; H -1.009 -0.165 -3.461; C 1.556 -3.395 1.271; C 1.918 -2.102 0.535; N 1.211 -0.924 1.005; C 1.608 -0.461 2.318; H 0.477 -3.603 1.186; H 2.108 -4.251 0.850; H 1.802 -3.335 2.342; H 3.012 -1.937 0.618; H 1.714 -2.230 -0.540; H 1.401 -1.204 3.111; H 1.055 0.453 2.580; H 2.691 -0.227 2.362; C -2.758 1.517 0.532; C -1.564 2.439 0.319; N -0.299 1.749 0.477; C 0.826 2.636 0.690; H -2.764 0.688 -0.194; H -3.706 2.066 0.418; H -2.730 1.082 1.544; H -1.646 2.935 -0.673; H -1.611 3.256 1.065; H 0.690 3.250 1.602; H 0.983 3.338 -0.155; H 1.756 2.060 0.815", "run_times": ["ωB97X-D3(BJ) relaxations of a neutral species, with its vibrations, and its single points in four functionals and with spin–orbit coupling, and its ions at that structure, its Hartree–Fock orbitals and its dipole in small fields, in PySCF (37 atoms): 2,981 s on 16 vCPUs (AMD EPYC).", "ωB97X-D3(BJ) single points of a neutral and its cation, with the neutral's Hartree–Fock orbitals and G0W0 levels, in PySCF (37 atoms): 916 s on 16 vCPUs (AMD EPYC)."]}